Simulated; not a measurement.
{"subject": "A step of wet etching: the Ge–Si bond of GeH(GeH₃)₂–SiH₃, attacked in water by water, with 3 further water molecules", "context": "The cluster is a free molecule that stands for one site of SiGe, with no lattice to hold it. The etchant is met in rinses and every aqueous bath. Clusters and etchants are crossed systematically, so this needn't be a workable etch, and one step's rate isn't a film's etch rate.", "cluster_smiles": "[GeH3][GeH:1]([GeH3])[SiH3:2]", "etchant_smiles": "[OH2:3]", "numbered_atoms": "1 is the centre, 2 leaves it, and 3 or an atom like it attacks. Protons on N, O, S and halogens are free to move, so the names are of the starting forms.", "total_charge": 0, "method": {"search": "A learned potential (OrbMol-v2), with a correction for the solvent that we fitted to DFT, searched at random for the complexes, intermediates and saddles, with protons passing directly or by way of the other molecules. It kept only paths on which the named etchant breaks the named bond, though a water may bind the centre too, and which leave the cluster's other bonds whole. So an attack by another of the molecules, on another bond or on a capping group may be faster. Most of that search ran on a quicker network that we taught to copy the potential, which then refined the lowest. All structures are closed shells, so no path by way of radicals, or of the solid's own electrons and holes, was searched.", "structures_and_vibrations": "B3LYP-D4 in PySCF, in a C-PCM continuum of water with SMD's radii (but at least 2 Å for metals), then converged the lowest candidates, followed each saddle downhill to both its ends by relaxations in short steps, and gave the vibrations, by differences of its forces. Its basis is def2-SVP on H to F, and def2-TZVP on heavier atoms without the main groups' f functions, with diffuse functions on N, chalcogens and halogens. Every structure, vibration and energy here is from DFT or beyond. ", "energies": "Final energies are single points by PySCF, in the def2-TZVPD basis with density fitting, in SMD's continuum of water at 25 °C, with SMD18's radii for Br and I and at least 2 Å for each metal. Elements past Kr have def2's scalar-relativistic core potentials, and there is no other relativity, no spin–orbit coupling and no counterpoise correction. The second continuum is C-PCM, with 1.2 times the van der Waals radii (1.32 Å for H, and at least 2.4 Å for metals) and no surface tensions. The values in a vacuum are on the same structures. There most ions with two or more negative charges don't bind their last electrons, which only the basis holds in. CCSD(T) is a composite estimate of its basis limit in a vacuum, with ωB97M-V's solvation energy added: Hartree–Fock in quadruple zeta, MP2's correlation extrapolated from triple and quadruple zeta (both by PySCF), and Psi4's DLPNO-CCSD(T) less its local MP2 in triple zeta, with its normal cut-offs, but for a tight one on pairs and looser ones on triples. The bases are jun-cc-pV(n+d)Z for H, B to F and Al to Cl, cc-pwCVnZ for the d block, and aug-cc-pwCVnZ less its highest diffuse shell for the heavier p block, with core potentials from Cu on. The d block's outer cores and the heavier p block's d shells are correlated, and other cores are frozen. On 14 small reactions of ours, the local approximation was 0.014 eV (0.6% of their mean size) from canonical CCSD(T) on average, and at most 0.04 eV (3%), and bound every complex a little too weakly.", "charges_and_bond_orders": "Charges, Wiberg's bond orders (both in intrinsic atomic orbitals) and frontier levels are ωB97M-V's in SMD. Atoms are numbered by their lines in that point's own structure, and angles are in degrees.", "free_energies": "A free energy adds to each method's energy the zero-point and thermal terms of a rigid rotor and harmonic oscillator, with Grimme's free-rotor entropy for soft modes, at 1 mol/L. Each state is the lowest arrangement that was found for it, with no symmetry number or entropy of conformers, so values are for one bond. Changes of conformer and of hydrogen bonds, the moves of protons away from an intermediate's centre or within the reactants' and products' complexes, and a metal's uptake of water are all taken to be fast.", "barriers_and_rates": "The barrier is the largest rise in free energy along the path, from the separate reactants, their complex, or any intermediate that is reached before that rise's top. B3LYP-D4, with estimated thermal terms, judges which minima off the path are so reached. But where such a minimum seemed deep enough to raise the barrier, and its way in lay within about 30 kJ/mol of that top, ωB97M-V at 25 °C settles it for all methods. Every method's barrier is along the path that is lowest by ωB97M-V, which needn't be its own lowest. Rates are Eyring's, with no tunnelling or recrossing. The continuum is that of pure water at 25 °C at every temperature, which is a rough stand-in for a hot or concentrated bath, and its own entropy is counted in the energy. Bringing molecules together costs a gas's entropy here, so a barrier from the separate reactants probably grows too fast with temperature, by roughly 15 kJ/mol in 100 K, and these rates give no reliable activation energy."}, "known_errors": "These calculations missed their check against measurements, in every method. On 31 measured rates of molecules in water, ωB97M-V's barriers are 13 kJ/mol (17%) off on average, which is over a hundredfold in rate. It orders 49 of 53 clearly different pairs of molecules' rates rightly, but its differences are about as far off as the measured ones are large. Against 19 etch rates of Si, Ge and their compounds, each taken as one site's barrier, it's 27 kJ/mol (30%) off, and orders only 16 of 21 clear pairs rightly, so it doesn't predict selectivities. Its 22 activation energies are 30 kJ/mol (51%) too low on average. No molecule tested an oxidation, fluoride's attack on Si, or any bond of Si or Ge but Si–O, and nothing tested HfO₂, ZrO₂, a low-k film or any III–V compound but AlN. For bonds of Ge, ωB97M-V rightly makes SiGe slower than Si in TMAH, but with a barrier 40 kJ/mol (46%) too high. That of Ge in H₂O₂ is 57 (83%) too high, which wrongly makes it slower than Si there, though it really etches far faster. In our own tests, three new searches in place of the one, with an earlier and less thorough way of following them up, moved 102 barriers by 4 kJ/mol (6%) on average, 13 of them by over 10, and by at most 26. Converging and vibrating the structures again in a triple-zeta basis on every atom moved 21 smaller cases' barriers by 1.2 kJ/mol (1.4%) on average, and by at most 4. The forces leave out the grid's response. Adding it, on a finer grid, moved 34 structures' free energies by 0.3 kJ/mol on average (0.4% of a typical barrier), and by at most 3.", "separate_reactants": {"about": "The zero of every level is the cluster alone at 1 mol/L, and the etchant together with its waters at 13.8 mol/L, which is pure water's 55.3 shared among such clusters, each in the continuum.", "cluster": {"centre": "Ge2", "centre's_charge": -0.03, "centre's_neighbours": [{"atoms": "Ge2–Si1", "group": "SiH₃, which leaves", "length_ang": 2.389, "bond_order": 1.0, "charge": 0.44}, {"atoms": "Ge2–Ge3", "group": "GeH₃", "length_ang": 2.439, "bond_order": 0.99, "charge": 0.28, "angle_from_the_leaving_atom": 110}, {"atoms": "Ge2–Ge4", "group": "GeH₃", "length_ang": 2.439, "bond_order": 0.99, "charge": 0.28, "angle_from_the_leaving_atom": 111}, {"atoms": "Ge2–H8", "group": "H", "length_ang": 1.548, "bond_order": 0.96, "charge": -0.06, "angle_from_the_leaving_atom": 109}], "highest_filled_eV": -9.323, "lowest_empty_eV": 1.135}, "etchant_with_its_waters": {"molecules": "4 H₂O", "highest_filled_eV": -11.552}}, "mechanism": "direct: no adduct of the new group was found to lie on the path", "lowest_path_found": [{"point": "the reactants' complex", "molecules": "Ge₃SiH₁₀ + 4 H₂O", "free_energy_at_25_C_kJ_per_mol": {"ωB97M-V": 20.0, "PBE0-D3(BJ)": 19.3, "r²SCAN-D4": 20.2, "LC-ωPBE-D3(BJ)": 18.7, "ωB97M-V in C-PCM": 34.1}, "energy_without_thermal_terms_by_ωB97M-V_kJ_per_mol": -24.8, "centre": "Ge2", "centre's_charge": -0.03, "centre's_neighbours": [{"atoms": "Ge2–Si4", "group": "SiH₃, which leaves", "length_ang": 2.39, "bond_order": 0.99, "charge": 0.45}, {"atoms": "Ge2–Ge1", "group": "GeH₃", "length_ang": 2.441, "bond_order": 0.99, "charge": 0.28, "angle_from_the_leaving_atom": 110}, {"atoms": "Ge2–Ge3", "group": "GeH₃", "length_ang": 2.438, "bond_order": 0.99, "charge": 0.28, "angle_from_the_leaving_atom": 110}, {"atoms": "Ge2–H12", "group": "H", "length_ang": 1.544, "bond_order": 0.96, "charge": -0.06, "angle_from_the_leaving_atom": 109}]}, {"point": "saddle 1", "what": "Between the two ends of its descents, Ge2–O7 forms and Ge2–Si4 breaks.", "unstable_mode_per_cm": "104i", "that_mode_mostly_changes": ["Ge2–Si4"], "free_energy_at_25_C_kJ_per_mol": {"ωB97M-V": 201.9, "PBE0-D3(BJ)": 203.6, "r²SCAN-D4": 205.3, "LC-ωPBE-D3(BJ)": 215.9, "ωB97M-V in C-PCM": 218.9}, "energy_without_thermal_terms_by_ωB97M-V_kJ_per_mol": 160.5, "centre": "Ge2", "centre's_charge": 0.47, "centre's_neighbours": [{"atoms": "Ge2–Si4", "group": "SiH₃, which leaves", "length_ang": 3.478, "bond_order": 0.11, "charge": -0.29}, {"atoms": "Ge2–Ge1", "group": "GeH₃", "length_ang": 2.437, "bond_order": 0.97, "charge": 0.31, "angle_from_the_leaving_atom": 74}, {"atoms": "Ge2–Ge3", "group": "GeH₃", "length_ang": 2.438, "bond_order": 0.97, "charge": 0.3, "angle_from_the_leaving_atom": 74}, {"atoms": "Ge2–O7", "group": "OH₂", "length_ang": 2.005, "bond_order": 0.5, "charge": -0.68, "hydrogen_bonds_accepted": 0, "angle_from_the_leaving_atom": 152}, {"atoms": "Ge2–H12", "group": "H", "length_ang": 1.551, "bond_order": 0.96, "charge": -0.07, "angle_from_the_leaving_atom": 108}]}, {"point": "intermediate 1", "what": "an intermediate with the bond broken and a new group on the centre", "molecules": "Ge₃H₉O⁺ + SiH₃⁻ + 3 H₂O", "free_energy_at_25_C_kJ_per_mol": {"ωB97M-V": 185.3, "PBE0-D3(BJ)": 180.4, "r²SCAN-D4": 180.7, "LC-ωPBE-D3(BJ)": 195.0, "ωB97M-V in C-PCM": 210.8}, "energy_without_thermal_terms_by_ωB97M-V_kJ_per_mol": 145.0, "centre": "Ge2", "centre's_charge": 0.53, "centre's_neighbours": [{"atoms": "Ge2–Si4", "group": "SiH₃, which leaves", "length_ang": 4.904, "bond_order": 0, "charge": -0.28}, {"atoms": "Ge2–Ge1", "group": "GeH₃", "length_ang": 2.441, "bond_order": 0.97, "charge": 0.29, "angle_from_the_leaving_atom": 73}, {"atoms": "Ge2–Ge3", "group": "GeH₃", "length_ang": 2.44, "bond_order": 0.98, "charge": 0.3, "angle_from_the_leaving_atom": 65}, {"atoms": "Ge2–O8", "group": "OH₂", "length_ang": 1.927, "bond_order": 0.59, "charge": -0.69, "hydrogen_bonds_accepted": 0, "angle_from_the_leaving_atom": 74}, {"atoms": "Ge2–H12", "group": "H", "length_ang": 1.542, "bond_order": 0.95, "charge": -0.07, "angle_from_the_leaving_atom": 172}]}, {"point": "saddle 2", "what": "Between the two ends of its descents, H23 moves from O7 to Si4 and H25 moves from O8 to O7.", "unstable_mode_per_cm": "804i", "that_mode_mostly_changes": ["O8–H25", "O7–H25"], "free_energy_at_25_C_kJ_per_mol": {"ωB97M-V": 184.2, "PBE0-D3(BJ)": 176.3, "r²SCAN-D4": 173.3, "LC-ωPBE-D3(BJ)": 190.5, "ωB97M-V in C-PCM": 203.7}, "energy_without_thermal_terms_by_ωB97M-V_kJ_per_mol": 157.0, "note": "By ωB97M-V, with the thermal terms, it lies under a neighbouring minimum, and so is no barrier from that side.", "centre": "Ge2", "centre's_charge": 0.55, "centre's_neighbours": [{"atoms": "Ge2–Si4", "group": "SiH₃, which leaves", "length_ang": 4.8, "bond_order": 0, "charge": -0.17}, {"atoms": "Ge2–Ge1", "group": "GeH₃", "length_ang": 2.44, "bond_order": 0.97, "charge": 0.27, "angle_from_the_leaving_atom": 70}, {"atoms": "Ge2–Ge3", "group": "GeH₃", "length_ang": 2.44, "bond_order": 0.98, "charge": 0.28, "angle_from_the_leaving_atom": 74}, {"atoms": "Ge2–O8", "group": "OH", "length_ang": 1.88, "bond_order": 0.66, "charge": -0.76, "hydrogen_bonds_accepted": 1, "angle_from_the_leaving_atom": 67}, {"atoms": "Ge2–H12", "group": "H", "length_ang": 1.545, "bond_order": 0.94, "charge": -0.08, "angle_from_the_leaving_atom": 168}], "other_changing_bonds": [{"atoms": "Si4–H23", "length_ang": 2.056, "bond_order": 0.34}, {"atoms": "O7–H23", "length_ang": 1.089, "bond_order": 0.56}, {"atoms": "O7–H25", "length_ang": 1.19, "bond_order": 0.44}, {"atoms": "O8–H25", "length_ang": 1.226, "bond_order": 0.4}]}, {"point": "the products' complex", "molecules": "Ge₃H₈O + SiH₄ + 3 H₂O", "free_energy_at_25_C_kJ_per_mol": {"ωB97M-V": 28.9, "PBE0-D3(BJ)": 42.7, "r²SCAN-D4": 34.3, "LC-ωPBE-D3(BJ)": 35.1, "ωB97M-V in C-PCM": 42.8}, "energy_without_thermal_terms_by_ωB97M-V_kJ_per_mol": -11.6, "centre": "Ge2", "centre's_charge": 0.57, "centre's_neighbours": [{"atoms": "Ge2–Si4", "group": "SiH₄, which leaves", "length_ang": 4.745, "bond_order": 0, "charge": 0.56}, {"atoms": "Ge2–Ge1", "group": "GeH₃", "length_ang": 2.446, "bond_order": 0.96, "charge": 0.25}, {"atoms": "Ge2–Ge3", "group": "GeH₃", "length_ang": 2.444, "bond_order": 0.96, "charge": 0.26}, {"atoms": "Ge2–O5", "group": "OH", "length_ang": 1.844, "bond_order": 0.73, "charge": -0.86, "hydrogen_bonds_accepted": 1}, {"atoms": "Ge2–H12", "group": "H", "length_ang": 1.546, "bond_order": 0.94, "charge": -0.09}]}], "barrier": {"at_25_C_kJ_per_mol": {"ωB97M-V": 201.9, "PBE0-D3(BJ)": 203.6, "r²SCAN-D4": 205.3, "LC-ωPBE-D3(BJ)": 215.9, "ωB97M-V in C-PCM": 218.9}, "range_over_the_methods_kJ_per_mol": 17.0, "that_range_as_percent_of_ωB97M-V's_barrier": 8, "by_ωB97M-V_it_runs": "from the separate reactants to saddle 1", "its_parts_by_ωB97M-V_kJ_per_mol": {"energy_in_a_vacuum": 228.9, "the_continuum": -68.4, "zero_point_energy": -1.6, "thermal_enthalpy": 2.1, "minus_T_times_entropy": 40.9}, "the_same_rise_by_the_structures'_B3LYP-D4_kJ_per_mol": 210.9}, "rates": [{"celsius": 25, "barrier_by_ωB97M-V_kJ_per_mol": 201.9, "log10_of_the_rate_per_second_in_pure_water": {"ωB97M-V": -22.6, "PBE0-D3(BJ)": -22.9, "r²SCAN-D4": -23.2, "LC-ωPBE-D3(BJ)": -25.0, "ωB97M-V in C-PCM": -25.6}}, {"celsius": 80, "barrier_by_ωB97M-V_kJ_per_mol": 209.9, "log10_of_the_rate_per_second_in_pure_water": {"ωB97M-V": -18.2, "PBE0-D3(BJ)": -18.4, "r²SCAN-D4": -18.7, "LC-ωPBE-D3(BJ)": -20.2, "ωB97M-V in C-PCM": -20.7}}, {"celsius": 160, "barrier_by_ωB97M-V_kJ_per_mol": 221.4, "log10_of_the_rate_per_second_in_pure_water": {"ωB97M-V": -13.7, "PBE0-D3(BJ)": -13.9, "r²SCAN-D4": -14.1, "LC-ωPBE-D3(BJ)": -15.4, "ωB97M-V in C-PCM": -15.8}}], "another_path": {"mechanism": "direct: no adduct of the new group was found to lie on the path", "points": ["the reactants' complex", {"point": "saddle 3", "what": "Between the two ends of its descents, Ge2–O6 forms, Ge2–Si4 breaks, H25 moves from O6 to O8 and H26 moves from O8 to O5.", "unstable_mode_per_cm": "57i", "that_mode_mostly_changes": ["Ge2–Si4"], "free_energy_at_25_C_kJ_per_mol": {"ωB97M-V": 202.4, "PBE0-D3(BJ)": 197.6, "r²SCAN-D4": 195.9, "LC-ωPBE-D3(BJ)": 210.1, "ωB97M-V in C-PCM": 220.3}, "energy_without_thermal_terms_by_ωB97M-V_kJ_per_mol": 165.1, "centre": "Ge2", "centre's_charge": 0.54, "centre's_neighbours": [{"atoms": "Ge2–Si4", "group": "SiH₃, which leaves", "length_ang": 3.732, "bond_order": 0.04, "charge": -0.28}, {"atoms": "Ge2–Ge1", "group": "GeH₃", "length_ang": 2.447, "bond_order": 0.96, "charge": 0.27, "angle_from_the_leaving_atom": 87}, {"atoms": "Ge2–Ge3", "group": "GeH₃", "length_ang": 2.443, "bond_order": 0.96, "charge": 0.25, "angle_from_the_leaving_atom": 72}, {"atoms": "Ge2–O6", "group": "OH", "length_ang": 1.871, "bond_order": 0.68, "charge": -0.84, "hydrogen_bonds_accepted": 1, "angle_from_the_leaving_atom": 165}, {"atoms": "Ge2–H12", "group": "H", "length_ang": 1.535, "bond_order": 0.95, "charge": -0.07, "angle_from_the_leaving_atom": 70}], "other_changing_bonds": [{"atoms": "O5–H26", "length_ang": 1.055, "bond_order": 0.6}, {"atoms": "O8–H26", "length_ang": 1.453, "bond_order": 0.23}]}, {"point": "intermediate 2", "what": "an intermediate with the bond broken and a new group on the centre", "molecules": "Ge₃H₈O + SiH₃⁻ + H₃O⁺ + 2 H₂O", "free_energy_at_25_C_kJ_per_mol": {"ωB97M-V": 189.4, "PBE0-D3(BJ)": 181.3, "r²SCAN-D4": 180.5, "LC-ωPBE-D3(BJ)": 198.6, "ωB97M-V in C-PCM": 213.4}, "energy_without_thermal_terms_by_ωB97M-V_kJ_per_mol": 150.8, "centre": "Ge2", "centre's_charge": 0.54, "centre's_neighbours": [{"atoms": "Ge2–Si4", "group": "SiH₃, which leaves", "length_ang": 4.151, "bond_order": 0, "charge": -0.26}, {"atoms": "Ge2–Ge1", "group": "GeH₃", "length_ang": 2.436, "bond_order": 0.98, "charge": 0.3, "angle_from_the_leaving_atom": 153}, {"atoms": "Ge2–Ge3", "group": "GeH₃", "length_ang": 2.443, "bond_order": 0.96, "charge": 0.26, "angle_from_the_leaving_atom": 82}, {"atoms": "Ge2–O7", "group": "OH", "length_ang": 1.861, "bond_order": 0.69, "charge": -0.81, "hydrogen_bonds_accepted": 1, "angle_from_the_leaving_atom": 49}, {"atoms": "Ge2–H12", "group": "H", "length_ang": 1.546, "bond_order": 0.94, "charge": -0.08, "angle_from_the_leaving_atom": 76}], "imaginary_modes_counted_as_real_per_cm": ["71i"]}, {"point": "saddle 4", "what": "Between the two ends of its descents, H23 moves from O7 to Si4 and H24 moves from O5 to O7.", "unstable_mode_per_cm": "461i", "that_mode_mostly_changes": ["O7–H24", "O5–H24"], "free_energy_at_25_C_kJ_per_mol": {"ωB97M-V": 184.3, "PBE0-D3(BJ)": 175.3, "r²SCAN-D4": 173.8, "LC-ωPBE-D3(BJ)": 192.3, "ωB97M-V in C-PCM": 207.2}, "energy_without_thermal_terms_by_ωB97M-V_kJ_per_mol": 152.1, "note": "By ωB97M-V, with the thermal terms, it lies under a neighbouring minimum, and so is no barrier from that side.", "centre": "Ge2", "centre's_charge": 0.53, "centre's_neighbours": [{"atoms": "Ge2–Si4", "group": "SiH₃, which leaves", "length_ang": 4.142, "bond_order": 0, "charge": -0.24}, {"atoms": "Ge2–Ge1", "group": "GeH₃", "length_ang": 2.436, "bond_order": 0.98, "charge": 0.3, "angle_from_the_leaving_atom": 152}, {"atoms": "Ge2–Ge3", "group": "GeH₃", "length_ang": 2.442, "bond_order": 0.96, "charge": 0.26, "angle_from_the_leaving_atom": 83}, {"atoms": "Ge2–O7", "group": "OH", "length_ang": 1.874, "bond_order": 0.67, "charge": -0.78, "hydrogen_bonds_accepted": 1, "angle_from_the_leaving_atom": 48}, {"atoms": "Ge2–H12", "group": "H", "length_ang": 1.544, "bond_order": 0.95, "charge": -0.07, "angle_from_the_leaving_atom": 74}], "other_changing_bonds": [{"atoms": "Si4–H23", "length_ang": 2.193, "bond_order": 0.23}, {"atoms": "O5–H24", "length_ang": 1.154, "bond_order": 0.47}, {"atoms": "O7–H23", "length_ang": 1.037, "bond_order": 0.65}, {"atoms": "O7–H24", "length_ang": 1.274, "bond_order": 0.37}], "other_imaginary_modes_counted_as_real_per_cm": ["72i"]}, "the products' complex"], "barrier_at_25_C_kJ_per_mol": {"ωB97M-V": 202.4, "PBE0-D3(BJ)": 197.6, "r²SCAN-D4": 195.9, "LC-ωPBE-D3(BJ)": 210.1, "ωB97M-V in C-PCM": 220.3}}, "net_reaction": {"about": "That bond's reaction with the neutral reagent, between separate molecules in the continuum with no explicit water, each at 1 mol/L but for water, which is pure. Against eight measured equilibria, ωB97M-V's net reactions are 28 kJ/mol (109%) too favourable for the four in which HF replaces a borate's OH, and 6 (47%) off on average for the rest.", "smiles": "O + [SiH3][GeH]([GeH3])[GeH3] >> [OH][GeH]([GeH3])[GeH3] + [SiH4]", "free_energy_at_25_C_kJ_per_mol": {"ωB97M-V": 0.7, "PBE0-D3(BJ)": 16.1, "r²SCAN-D4": 4.3, "LC-ωPBE-D3(BJ)": 11.0, "CCSD(T)": 8.8, "ωB97M-V in C-PCM": 2.3}, "energy_without_thermal_terms_by_ωB97M-V_kJ_per_mol": 19.9}, "other_saddles_or_held_points": {"about": "These are the structures' own B3LYP-D4 energies, with no thermal terms, above the reactants' complex. None is on the paths above.", "list": [{"between": ["the reactants' complex", "the products' complex"], "is_a_saddle": true, "energy_kJ_per_mol": 193.3, "changing_bonds_ang": ["Ge–Si 3.07", "Ge–O 2.01", "Si–H 2.52"]}]}, "starts_in_the_search": 8095, "series": ["GeH–SiH₃, with SiH₃ or GeH₃ on the centre, in which what changes is the number of GeH₃ groups on the centre", "GeH(GeH₃)₂–SiH₃ with each etchant"], "structures_ang": {"the separate cluster": ["Si -0.802 1.005 1.896", "Ge -0.627 -0.116 -0.207", "Ge 0.534 1.290 -1.828", "Ge 0.560 -2.231 0.048", "H -1.515 0.162 2.893", "H -1.540 2.289 1.757", "H 0.556 1.301 2.423", "H -2.052 -0.408 -0.736", "H 0.637 0.581 -3.195", "H 1.963 1.597 -1.334", "H -0.204 2.631 -2.033", "H -0.168 -3.163 1.040", "H 0.675 -2.961 -1.307", "H 1.985 -1.978 0.582"], "the reactants' complex": ["Ge 1.453 1.040 -1.896", "Ge -0.679 0.103 -1.165", "Ge -0.584 -2.332 -1.250", "Si -2.443 0.910 -2.561", "O -0.657 1.169 3.116", "O 2.063 -0.961 1.358", "O -0.340 -1.517 2.573", "O 1.744 1.714 1.886", "H 1.473 1.201 -3.431", "H 1.692 2.428 -1.263", "H 2.626 0.120 -1.496", "H -0.952 0.549 0.287", "H -1.784 -2.968 -0.518", "H -0.610 -2.807 -2.719", "H 0.715 -2.856 -0.603", "H -3.762 0.375 -2.129", "H -2.206 0.486 -3.966", "H -2.513 2.396 -2.531", "H 0.173 1.460 2.661", "H -1.375 1.506 2.559", "H 1.212 -1.257 1.766", "H 1.968 -1.162 0.414", "H -0.259 -1.997 3.410", "H -0.532 -0.580 2.829", "H 1.651 2.203 1.054", "H 1.924 0.779 1.614"], "saddle 1": ["Ge 2.297 -0.561 1.060", "Ge 0.434 -0.879 -0.478", "Ge -1.281 0.514 -1.509", "Si 2.024 2.040 -1.500", "O -2.802 -3.028 -0.339", "O -1.312 0.082 2.366", "O -0.709 -1.929 0.791", "O 0.014 2.323 1.396", "H 2.443 -1.882 1.855", "H 3.577 -0.342 0.235", "H 2.082 0.600 2.037", "H 0.805 -2.013 -1.470", "H -0.789 0.954 -2.899", "H -1.655 1.735 -0.661", "H -2.538 -0.374 -1.701", "H 2.488 1.047 -2.562", "H 3.403 2.586 -1.142", "H 1.597 3.149 -2.456", "H -3.065 -2.448 -1.073", "H -2.586 -3.877 -0.758", "H -0.844 0.874 1.996", "H -2.253 0.318 2.354", "H -1.036 -1.242 1.458", "H -1.519 -2.357 0.363", "H 0.680 2.549 2.064", "H 0.546 2.161 0.574"], "intermediate 1": ["Ge 0.887 -2.304 -1.136", "Ge 0.608 -1.759 1.227", "Ge 2.061 -0.093 2.260", "Si 0.910 2.495 -1.193", "O -1.073 1.592 1.345", "O -2.647 -1.397 -0.668", "O -1.963 0.845 -1.997", "O -1.140 -0.958 1.345", "H 2.274 -2.945 -1.324", "H 0.782 -1.021 -1.974", "H -0.206 -3.300 -1.566", "H 0.377 -3.000 2.113", "H 2.400 1.008 1.245", "H 3.349 -0.806 2.712", "H 1.345 0.515 3.480", "H 1.716 3.461 -0.333", "H 2.057 1.592 -1.621", "H 0.840 3.357 -2.449", "H -0.529 1.921 2.079", "H -0.566 1.847 0.514", "H -2.330 -2.153 -1.187", "H -2.420 -0.591 -1.207", "H -1.187 1.313 -1.588", "H -2.672 1.507 -2.003", "H -1.111 0.073 1.372", "H -1.760 -1.199 0.555"], "saddle 2": ["Ge 1.982 -0.287 -1.459", "Ge 1.511 -1.391 0.665", "Ge 1.925 -0.086 2.686", "Si -1.183 2.557 0.220", "O -1.442 -2.143 -1.623", "O -1.476 0.291 -2.864", "O -1.699 -0.083 1.849", "O -0.335 -1.736 0.735", "H 1.300 1.090 -1.495", "H 1.484 -1.140 -2.641", "H 3.508 -0.101 -1.579", "H 2.114 -2.811 0.740", "H 1.036 -0.608 3.831", "H 1.610 1.397 2.432", "H 3.406 -0.234 3.081", "H -1.988 3.824 0.468", "H -1.369 2.501 -1.295", "H 0.209 3.161 0.231", "H -2.362 -2.432 -1.533", "H -1.487 -1.260 -2.072", "H -1.443 1.033 -2.228", "H -0.644 0.363 -3.358", "H -1.533 0.850 1.312", "H -1.351 0.060 2.747", "H -1.022 -0.901 1.313", "H -0.752 -1.914 -0.164"], "the products' complex": ["Ge -1.525 1.395 1.026", "Ge 0.173 -0.040 2.045", "Ge 2.499 0.488 1.512", "Si 1.091 2.191 -2.040", "O -0.133 -1.779 1.513", "O 0.924 -2.068 -1.022", "O -2.633 -2.098 0.498", "O -1.590 -1.442 -1.967", "H -1.538 1.234 -0.507", "H -1.228 2.871 1.358", "H -2.927 1.041 1.565", "H -0.047 -0.124 3.573", "H 2.804 1.958 1.863", "H 3.448 -0.424 2.318", "H 2.774 0.272 0.011", "H 0.033 2.913 -2.791", "H 1.078 2.629 -0.625", "H 2.414 2.502 -2.639", "H -1.757 -2.033 0.962", "H 0.305 -1.937 0.641", "H 1.501 -1.296 -1.130", "H 0.846 0.733 -2.117", "H -2.048 -1.668 -1.120", "H -2.885 -3.031 0.558", "H -1.650 -0.476 -2.027", "H 0.073 -1.811 -1.458"], "saddle 3": ["Ge -0.331 0.740 -3.321", "Ge -0.121 -0.355 -1.143", "Ge -2.008 0.049 0.356", "Si 0.300 3.047 0.333", "O 0.770 -1.529 2.498", "O -0.106 -2.199 -1.460", "O 1.837 0.670 2.036", "O 1.111 -3.213 0.670", "H -1.612 1.594 -3.375", "H 0.882 1.645 -3.614", "H -0.416 -0.342 -4.420", "H 1.281 -0.222 -0.533", "H -1.638 -0.026 1.850", "H -3.066 -1.043 0.068", "H -2.646 1.421 0.071", "H -0.214 2.968 -1.100", "H -0.885 3.813 0.914", "H 1.228 4.242 0.128", "H -0.188 -1.385 2.593", "H 1.209 -0.581 2.271", "H 0.738 -4.070 0.929", "H -0.985 -2.538 -1.690", "H 1.301 1.353 1.495", "H 2.040 1.113 2.876", "H 0.610 -2.927 -0.149", "H 0.908 -2.225 1.717"], "intermediate 2": ["Ge 2.080 -2.861 0.441", "Ge 0.619 -1.438 -0.891", "Ge -1.706 -1.271 -0.158", "Si -0.352 2.106 -2.821", "O 0.829 1.462 1.316", "O -1.488 2.467 0.678", "O 1.385 0.254 -0.781", "O 0.494 -0.322 3.191", "H 3.543 -2.704 -0.020", "H 1.651 -4.331 0.274", "H 2.000 -2.502 1.939", "H 0.704 -1.796 -2.392", "H -2.483 -0.286 -1.054", "H -2.375 -2.658 -0.247", "H -1.786 -0.780 1.300", "H -1.430 2.843 -2.011", "H 0.036 3.296 -3.692", "H -1.316 1.447 -3.802", "H -0.082 1.865 1.112", "H 0.696 0.776 2.052", "H -1.460 2.568 -0.297", "H -2.175 1.799 0.834", "H 0.944 0.858 -1.481", "H 1.106 0.927 0.427", "H -0.433 -0.609 3.155", "H 1.001 -1.110 2.928"], "saddle 4": ["Ge 2.090 -2.851 0.432", "Ge 0.591 -1.437 -0.868", "Ge -1.729 -1.279 -0.122", "Si -0.324 2.100 -2.821", "O 0.833 1.461 1.305", "O -1.523 2.481 0.662", "O 1.341 0.277 -0.751", "O 0.501 -0.346 3.215", "H 3.542 -2.663 -0.050", "H 1.677 -4.324 0.249", "H 2.019 -2.507 1.932", "H 0.680 -1.748 -2.378", "H -2.503 -0.276 -1.000", "H -2.396 -2.665 -0.235", "H -1.796 -0.814 1.345", "H -1.416 2.852 -2.049", "H 0.117 3.273 -3.686", "H -1.254 1.437 -3.828", "H -0.070 1.863 1.118", "H 0.703 0.787 2.040", "H -1.479 2.576 -0.312", "H -2.206 1.807 0.810", "H 0.905 0.884 -1.470", "H 1.102 0.881 0.344", "H -0.422 -0.642 3.166", "H 1.018 -1.126 2.951"]}, "run_times": ["search by a learned potential (OrbMol-v2) plus a model of solvation (26 atoms): 595 s on 32 vCPUs (Intel Xeon).", "convergence of saddles, with the descents to their ends, by B3LYP-D4 in C-PCM water, in PySCF, 6 runs (26 atoms): 406 to 1,659 s each on 8 vCPUs (AMD EPYC, Intel Xeon).", "relaxation of the lowest candidates by B3LYP-D4 in C-PCM water, in PySCF, 6 runs (26 atoms): 137 to 463 s each on 8 vCPUs (AMD EPYC, Intel Xeon).", "vibrations by B3LYP-D4 in C-PCM water, in PySCF, 10 runs (12 to 26 atoms): 206 to 1,671 s each on 16 vCPUs (AMD EPYC, Intel Xeon).", "def2-TZVPD single points in PySCF, in four functionals in SMD water, and in ωB97M-V also in C-PCM and a vacuum, 14 runs (3 to 26 atoms): 18 to 1,349 s each on 4 vCPUs (AMD EPYC, Intel Xeon).", "search by a learned potential (OrbMol-v2) plus a model of solvation, 3 runs (12 to 14 atoms): 18 to 287 s each on 16 vCPUs (AMD EPYC).", "relaxation of the lowest candidates by B3LYP-D4 in C-PCM water, in PySCF, 5 runs (3 to 14 atoms): 15 to 133 s each on 4 vCPUs (AMD EPYC).", "vibrations by B3LYP-D4 in C-PCM water, in PySCF, 3 runs (3 to 12 atoms): 7 to 235 s each on 4 vCPUs (AMD EPYC, Intel Xeon).", "search by a learned potential (OrbMol-v2) plus a model of solvation, 2 runs (3 to 5 atoms): 10 to 16 s each on 4 vCPUs (AMD EPYC)."]}